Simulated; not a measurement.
{"property": "core-level binding energies and their shifts (XPS)", "surface": "bare C54-TiSi₂(001)", "species": "PCl3 (phosphorus trichloride), adsorbed whole. Its P is bonded to 1 Ti of the surface.", "structure_from": "r²SCAN+rVV10 in our DFT code relaxed it, after a search with a learned potential. It's the lowest structure found in which the adsorbate stays whole, but the search also met a lower product of a reaction. In that functional it lies at -1.36 eV from the clean slab and the free adsorbate.", "series": ["Core levels after adsorption of the compounds MCl3 on bare C54-TiSi₂(001), changing the central atom M", "Core levels after adsorption of PCl3 on bare silicides and aluminides, changing the compound"], "slab": "The slab was cut from the bulk crystal, with 4 atomic layers. The lowest 2 are held at the bulk's places. Here its cell has 32 Ti, 64 Si, P and 3 Cl in all, on 1.57 nm², which makes 0.64 of the added species per nm². This four-layer slab takes a slight (2×1) distortion, which is calculated and not a measured one. The clean face is metastable, as a rearranged form of a slab of 96 atoms lies about 1.1 eV lower in r²SCAN+rVV10.", "definition": "A binding energy is the energy that takes one electron out of that atom's core shell, with the other electrons relaxed and the nuclei held, as in the main line of an X-ray photoelectron spectrum (XPS). It counts from the Fermi level. For a shift from a gas, the clean face's work function is added. A shift is this line less the other, so that a positive one is a higher binding energy. Its initial-state part is the change in the depth of the shell's Kohn–Sham level without a hole, and its final-state part is the rest, which is negative where the hole is better screened. Satellites, multiplets and vibrations are left out.", "method": "Plane-wave PAW DFT in VASP 6.6.1, in r²SCAN, RPBE and PBEsol, all on that one structure, with a cutoff of 450 eV, real-space projectors, Gaussian smearing of 0.15 eV, a Γ-centred 3×3 mesh, and the Coulomb kernel cut off across the vacuum. The PAW files are Ti_sv, Si_GW, P_GW and Cl_GW. Each energy is the difference of two self-consistent total energies, with and without the hole (ΔSCF). The hole is spherical and has no spin, and the rest of the core is frozen. The runs have no spin. The electron goes to the Fermi level. Our own classical correction, for a charge and its mirror image with the calculated dipole, takes out the repulsion of the hole's periodic images. Charges are Bader's, from critic2, and count the hole's own. They're only a rough guide to a shift, since a hole makes its atom's basin swell, and the border between two atoms of one element moves easily. So a species' gain of Bader electrons overstates what the hole draws from the slab, most of all where its atom is bonded to the surface. A bond here is a distance within about 0.4 Å of the sum of two covalent radii.", "scale": "The calculation gives only differences, so each functional is made to match one measured line of each element, which no shift depends on: P 2p3/2 at 137.04 eV in PH3 gas (our estimate from the 136.87 eV of Perry et al., 1974, on a later calibration); Cl 2p3/2 at 207.39 eV in HCl gas (as given by Beach, 1985); Ti 2p3/2 at 453.8 eV from the Fermi level in titanium (as given by the X-Ray Data Booklet); Si 2p3/2 at 107.1 eV in SiH4 gas (our estimate from the 107.3 eV that Ozaki et al., 2016 give for Si 2p, which we take for the doublet's centre).", "known_errors": "Our lab check was on faces of metals, clean and with atoms or small molecules. r²SCAN missed 19 measured shifts of the substrate's own top atoms by 0.07 eV on average, or 20% of their mean size (RPBE by 0.06 eV and PBEsol by 0.06 eV), and by 0.1 at most, and had the right sign in 15 of the 15 of 0.2 eV or more. It missed 34 binding energies by 0.20 eV on average, or 0.05% (RPBE by 0.26 eV and PBEsol by 0.27 eV), and by 0.7 at most. In a change of those from one species or surface to another it missed by 0.29 eV, or 23% of the changes' mean size. That met our own marks. It had no case like this one, with such a species on this sort of substrate, so these values' errors may be larger. The scale of Ti is set in a metallic crystal, and carries over to other materials less well. On such scales r²SCAN's binding energies of gases were off from measurements by -0.1 to +0.1 eV for Sn, -1.2 to -0.3 eV for Ti, -1.1 to -0.3 eV for Cr, +0.3 to +0.4 eV for Fe and +0.2 to +0.9 eV for Co (at most 0.3%), and no other element was tested. A distance between such a line and another element's has that error too, and shifts between like compounds should be surer. On the molecules by which we chose the PAW files, r²SCAN's shifts differed on average from those of all-electron PySCF, whose whole core relaxes, by 0.25 eV for P (7%; 6 molecules; 0.10 eV in the final-state part alone), 0.09 eV for Cl (3%; 7 molecules; 0.03 eV in the final-state part alone), 0.09 eV for Ti (3%; 3 molecules; 0.10 eV in the final-state part alone) and 0.18 eV for Si (7%; 6 molecules; 0.11 eV in the final-state part alone). In tests on Al, Cu or Ru, a line moved by 0.02 eV on average and 0.07 at most with the holes twice as far apart, at the same coverage (6 holes, in PBEsol); by 0.01 eV on average and 0.02 at most with a finer k-mesh (6 holes, in PBEsol); by 0.04 eV on average and 0.14 at most with a cutoff of 600 eV and exact projectors (6 holes, in r²SCAN). At the top of a tall species the holes' distance moved one by 0.11 eV. No thicker slab of a metal was tested. No shift of a surface species from a free molecule was checked against measurements, and such a one also has the error of the face's vacuum level. The lines are for this coverage, and include the field of the species in the other cells. In three PBEsol tests outside metals, a quarter of the coverage moved a line by 0.14 to 0.37 eV, or 14 to 27% of the species' change to the vacuum level. A line also depends on its structure: bonds 0.02 Å shorter moved one molecule's Hf 4f by 0.22 eV.", "substrate": {"about": "Its own lines are of a hole in a supercell of 108 atoms of the bulk crystal, at the slab's calculated lattice. The scales' crystals have lattices of their own, so even a pure metal's line can differ a little from the one that sets its scale.", "binding_energy_eV": {"Ti 2p3/2": {"r²SCAN": 453.35, "RPBE": 453.39, "PBEsol": 453.36}, "Si 2p3/2": {"r²SCAN": 98.97, "RPBE": 99.08, "PBEsol": 99.16}}, "clean_face's_work_function_eV": {"r²SCAN": 3.76, "RPBE": 3.66, "PBEsol": 3.84}, "work_function_with_the_species_in_r²SCAN_eV": 4.13}, "lines": [{"line": "P 2p3/2", "atom": "P1", "which_is": "P in PCl3, bonded to 3 Cl, and to Ti of the surface", "atoms_like_it_with_itself": 1, "bond_lengths_ang": {"Cl": [2.07, 2.08, 2.09], "surface Ti": [2.45]}, "height_over_the_clean_face's_outermost_heavy_atom_ang": 2.4, "binding_energy_eV": {"r²SCAN": 131.95, "RPBE": 131.82, "PBEsol": 131.88}, "shifts": [{"from": "free PCl3's P bonded to 3 Cl", "eV": {"r²SCAN": -4.15, "RPBE": -4.15, "PBEsol": -4.01}, "initial-state_part_in_r²SCAN_eV": -0.46, "final-state_part_in_r²SCAN_eV": -3.69}], "in_r²SCAN": {"bader_charge_without_and_with_the_hole_e": [1.22, 0.35], "species'_gain_of_bader_electrons_with_the_hole": 1.09, "correction_for_the_hole's_images_already_included_eV": 0.0}}, {"line": "Cl 2p3/2", "atom": "Cl2", "which_is": "Cl in PCl3, bonded to P", "atoms_like_it_with_itself": 3, "bond_lengths_ang": {"P": [2.08]}, "height_over_the_clean_face's_outermost_heavy_atom_ang": 3.4, "binding_energy_eV": {"r²SCAN": 199.27, "RPBE": 199.22, "PBEsol": 199.25}, "shifts": [{"from": "free PCl3's Cl bonded to P", "eV": {"r²SCAN": -3.36, "RPBE": -3.41, "PBEsol": -3.29}, "initial-state_part_in_r²SCAN_eV": -0.66, "final-state_part_in_r²SCAN_eV": -2.7}], "in_r²SCAN": {"bader_charge_without_and_with_the_hole_e": [-0.55, 0.01], "species'_gain_of_bader_electrons_with_the_hole": 0.79, "correction_for_the_hole's_images_already_included_eV": -0.02}}, {"line": "Ti 2p3/2", "atom": "Ti3", "which_is": "surface Ti bonded to 8 Si, and to P of the species", "atoms_like_it_with_itself": 1, "bond_lengths_ang": {"Si": "2.51 to 2.93", "species P": [2.45]}, "height_over_the_clean_face's_outermost_heavy_atom_ang": -0.1, "binding_energy_eV": {"r²SCAN": 453.41, "RPBE": 453.45, "PBEsol": 453.43}, "shifts": [{"from": "the substrate's own line", "eV": {"r²SCAN": 0.05, "RPBE": 0.06, "PBEsol": 0.07}, "initial-state_part_in_r²SCAN_eV": 0.26, "final-state_part_in_r²SCAN_eV": -0.21}], "in_r²SCAN": {"bader_charge_without_and_with_the_hole_e": [1.19, 0.77], "correction_for_the_hole's_images_already_included_eV": 0.0}}], "agreement_of_the_functionals": {"shifts_whose_sign_they_agree_on": 2, "shifts_whose_sign_they_disagree_on": 0, "other_shifts_within_0.1_eV_of_zero_in_one_or_more": 1, "their_mean_span": "0.09 eV, or 4% of the shifts' mean size"}, "clean_face's_top_atoms'_binding_energies_in_r²SCAN_eV": ["Ti bonded to 8 Si, 0.1 Å deep: 453.74", "Ti bonded to 10 Si, 2.2 Å deep: 453.35", "Ti bonded to 10 Si, 2.1 Å deep: 453.68"], "structure": {"about": "In Å, with z along the outward normal. The atoms with lines are numbered, and the rest of the species and the slab's nearest atoms follow.", "cell_ang": [[12.547, 0.0, 0.0], [-1.763, 12.492, 0.0], [0.0, 0.0, 20.0]], "atoms": ["P1 0.00 0.00 0.00", "Cl2 1.70 -0.59 1.04", "Ti3 0.02 0.01 -2.45", "Cl -0.42 1.72 1.07", "Cl -1.36 -1.27 0.95", "Si -0.37 1.35 -4.53", "Si 0.59 -1.32 -4.55", "Si 0.92 -2.42 -2.39", "Si 1.69 2.11 -2.40", "Si -2.55 0.80 -2.39", "Si -0.83 2.75 -2.34", "Si -1.60 -2.35 -2.46", "Si 2.89 -0.63 -2.45", "Ti -2.11 -0.79 -4.46", "Ti 2.36 0.77 -4.51"]}, "run_times": ["the ground state of a slab in VASP, in PBEsol and then RPBE and then r²SCAN (100 atoms): 2,136 s on 16 vCPUs (Intel Xeon).", "a core hole of a slab in VASP, in PBEsol and then RPBE and then r²SCAN, 3 runs (100 atoms): 2,505 to 2,660 s each on 16 vCPUs (Intel Xeon)."]}